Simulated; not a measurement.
{"formula": "ScHfZr2N", "space_group": "P4/mmm", "property": "relaxed structure and formation energy", "method": {"name": "r²SCAN", "program": "dft", "known_error": "On compounds other than oxides and halides in our tests, it missed measured formation enthalpies by 0.06 eV per atom and volumes by 1.6% on average. Its competing phases and elements may have used any of our builds. Put on one zero, their energies agreed within 0.13 meV per atom in nine of ten, but about one magnetic run in fifty ended in another state."}, "notes": ["A learned potential took the relaxation's first steps, and DFT finished it. No distortion of lower symmetry was looked for, except any that an order of spins or orbitals brings, so the crystal may be unstable against one.", "The values with spin–orbit coupling rest on a further run, with no atom moved. All the others leave it out.", "The hull is built from a list of measured and predicted phases of these elements, in the same method. Most of those were relaxed by a learned potential and then loosely by DFT, which in a few left the potential's cell as it was.", "In our tests the cohesive energies of 22 transition metals missed by 0.4 eV per atom on average, and a compound carries its elements' errors in proportion.", "The states at the Fermi level are averaged over about 0.1 eV.", "The formation energy is relative to hcp Sc (ferromagnetic in r²SCAN, unlike the real metal; the moments lower that metal by about 40 meV per Sc atom), hcp Hf, ω-Zr (lower in r²SCAN than its usual form) and N₂ molecules.", "Our list of phases has no other structure of this formula, so none was compared."], "values": {"formation_energy_eV_per_atom": -0.761, "energy_above_hull_meV_per_atom": 135, "cohesive_energy_eV_per_atom": 6.07, "band_gap_eV": 0.0, "states_at_fermi_level_per_eV_per_atom": 0.86, "unenhanced_sommerfeld_coefficient_mJ_per_K2_per_mol_of_atoms": 2.04, "density_g_per_cm3": 7.4, "volume_Å3_per_atom": 18.84, "magnetic_order": "none", "formation_energy_with_spin_orbit_eV_per_atom": -0.763, "band_gap_with_spin_orbit_eV": 0.0, "states_at_fermi_level_with_spin_orbit_per_eV_per_atom": 0.86, "dimensions_of_bonding": 3, "is_polar": false, "nearest_neighbours_Å": {"Hf–N": 2.21, "Zr–N": 2.31, "Sc–Zr": 3.2}, "neighbours": {"Sc": "8 Zr at 3.20 Å and 4 Hf at 3.26 Å [cuboctahedron]", "Hf": "2 N at 2.21 Å (180° apart), 8 Zr at 3.20 Å and 4 Sc at 3.26 Å", "Zr": "2 N at 2.31 Å (180° apart), 4 Sc at 3.20 Å, 4 Hf at 3.20 Å and 4 Zr at 3.26 Å", "N": "2 Hf at 2.21 Å and 4 Zr at 2.31 Å [NHf₂Zr₄ octahedron]"}, "lowest_mixture_of_other_formulas": [{"formula": "HfZr2", "space_group": "P6/mmm", "share_of_atoms": 0.538, "formation_energy_eV_per_atom": -0.03, "structure_is_from": "OQMD"}, {"formula": "Sc5HfN6", "space_group": "C2/m", "share_of_atoms": 0.246, "formation_energy_eV_per_atom": -2.196, "structure_is_from": "Alexandria"}, {"formula": "Sc6N5", "space_group": "C2/m", "share_of_atoms": 0.169, "formation_energy_eV_per_atom": -2.002, "structure_is_from": "Alexandria"}, {"formula": "ScZr8", "space_group": "P6/mmm", "share_of_atoms": 0.046, "formation_energy_eV_per_atom": -0.02, "structure_is_by_analogy": true}], "energy_above_that_mixture_meV_per_atom": 135}, "structure": {"cell": {"a": 4.614, "c": 4.423}, "sites": [["Sc", "1a", 0, 0, 0], ["Hf", "1c", 0.5, 0.5, 0], ["Zr", "2e", 0, 0.5, 0.5], ["N", "1d", 0.5, 0.5, 0.5]], "relaxed_in": "r²SCAN", "before_relaxation": {"source": "a calculated one from the Alexandria database", "space_group": "P4/mmm", "cell": {"a": 4.63, "c": 4.424}, "sites": [["Sc", "1a", 0, 0, 0], ["Hf", "1c", 0.5, 0.5, 0], ["Zr", "2e", 0, 0.5, 0.5], ["N", "1d", 0.5, 0.5, 0.5]]}}, "notes_on_the_results": {"notes": ["No lower state came from starting with parallel or opposed spins."]}, "run_times": {"relaxation_and_ground_state": ["The learned potential PET-MAD, first guess at the structure, which DFT may not use (5 atoms): 12 s on 4 vCPUs (AMD EPYC).", "r²SCAN single point, 18 runs: from 6 s (5 atoms, 392 k-points, light settings) to 30 s (10 atoms, 160 k-points, spin-polarised, light settings) on 4 vCPUs (Intel Xeon), summing to 4.1 min.", "r²SCAN single point (10 atoms, 192 k-points, spin-polarised, light settings): 11 s on 16 vCPUs (Intel Xeon).", "r²SCAN relaxation (5 atoms, 384 k-points, 5 steps): 11 s on 4 vCPUs (Intel Xeon).", "r²SCAN single point with band energies (5 atoms, 432 k-points, bands at 228 k-points): 8 s on 4 vCPUs (AMD EPYC).", "r²SCAN single point with density of states (5 atoms, 250 k-points, 2,000-point k-mesh for the density of states): 10 s on 4 vCPUs (Intel Xeon).", "r²SCAN+SOC single point with density of states (5 atoms, 250 k-points, 2,000-point k-mesh for the density of states): 19 s on 16 vCPUs (Intel Xeon).", "Together these used 27 vCPU-minutes."]}}